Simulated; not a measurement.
{"formula": "KAg11V4O16", "space_group": "Pbca", "property": "the band gap in the modified Becke–Johnson potential, a semilocal stand-in for a hybrid", "method": {"name": "the mBJ potential, starting from the crystal as relaxed in r²SCAN", "program": "VASP 6.6.1", "run_in": "mBJ", "in_general": "Tran and Blaha's potential (2009) is made for gaps. It is self-consistent on the ground state's structure and magnetic order, without spin–orbit coupling. In our tests against measured gaps, it erred by 0.2 eV without bias for 29 common s–p semiconductors, where r²SCAN was 0.55 too low. mBJ averaged 0.7 too low for wide-gap insulators, 0.4 for empty d shells and 1.3 for copper(I). Open d shells can be far off. VASP gives the potential and its levels, and our own scripts find the band edges.", "caveats": ["The authors of mBJ fitted its two parameters to the measured band gaps of 23 solids, and this crystal may have been among them."]}, "values": {"band_gap_in_mBJ_in_eV": 1.97, "excess_of_the_least_direct_gap_over_the_band_gap_in_mBJ_in_eV": 0}, "structure": {"cell": {"a": 10.421, "b": 16.594, "c": 10.612}, "sites": [["K", "4a", 0, 0, 0], ["Ag", "4b", 0, 0, 0.5], ["Ag", "8c", 0.0245, 0.1365, 0.276], ["Ag", "8c", 0.0307, 0.6348, 0.7913], ["Ag", "8c", 0.2106, 0.625, 0.9903], ["Ag", "8c", 0.2113, 0.1227, 0.4732], ["Ag", "8c", 0.2459, 0.2441, 0.7611], ["V", "8c", 0, 0.231, 0.9837], ["V", "8c", 0.2401, 0.003, 0.7346], ["O", "8c", 0.0825, 0.6667, 0.4237], ["O", "8c", 0.0804, 0.0005, 0.6851], ["O", "8c", 0.089, 0.2066, 0.5826], ["O", "8c", 0.1042, 0.1786, 0.8884], ["O", "8c", 0.106, 0.714, 0.1145], ["O", "8c", 0.181, 0.0797, 0.1761], ["O", "8c", 0.1869, 0.5876, 0.6762], ["O", "8c", 0.2429, 0.0032, 0.8969]], "relaxed_in": "r²SCAN", "starting_structure": "a measured one from the Crystallography Open Database"}, "notes_on_the_results": {"notes": ["Band gap in mBJ, by VASP, on the structure that r²SCAN gave: 1.97 eV, direct, at Γ.", "The potential's strength c, which follows from the cell's mean of |∇ρ|/ρ, is 1.41. Becke and Johnson's own potential has c = 1.", "Band gap in r²SCAN itself, by our DFT code in the ground state: 1.17 eV, direct, at a point near k = (0, 0.33, 0). Here k is in the reciprocal axes of the conventional cell."]}, "run_times": {"this_calculation": ["VASP, mBJ ground state and band-edge search, unfinished (128 atoms, 8 k-points): 8.5 h on 60 vCPUs (AMD EPYC).", "VASP, mBJ ground state and band-edge search (128 atoms, 8 k-points): 7.9 h on 60 vCPUs (AMD EPYC).", "Together these used 985 vCPU-hours."]}}